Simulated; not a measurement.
{"formula": "HfZr5N5", "space_group": "C2/m", "property": "electric field gradients and quadrupole couplings", "method": {"name": "r²SCAN", "program": "dft", "known_error": "In our tests on 74 crystals, 83 quadrupole couplings of various elements lay typically 10% from the measured ones, and within 25% four times in five, though small ones can be far off."}, "notes": ["The gradients are for atoms at rest. Vzz is the tensor's principal value of largest size. A coupling is the size of eQVzz/h, for the isotope's tabulated quadrupole moment Q (Stone, IAEA, INDC(NDS)-0833, 2021). A site's number counts its element's sites in the structure's order.", "Spin–orbit coupling is left out, which can move the gradients at and beside Hf. In our tests it moved some heavy elements' by next to nothing, and Bi's in Bi₂Se₃ by over half."], "caution": "Some of these results are doubtful; see the notes after them.", "structure": {"cell": {"a": 10.254, "b": 4.591, "c": 6.453, "beta": 108.64}, "sites": [["Hf", "2a", 0, 0, 0], ["Zr", "2c", 0, 0, 0.5], ["Zr", "4i", 0.3255, 0, 0.6671], ["Zr", "4i", 0.3298, 0, 0.1626], ["N", "2b", 0, 0.5, 0], ["N", "4i", 0.1621, 0, 0.3258], ["N", "4i", 0.164, 0, 0.8383]], "relaxed_in": "r²SCAN", "starting_structure": "a calculated one from the Alexandria database"}, "values": {"sites": {"Hf": {"Vzz_1e21_V_per_m2": 11.0, "asymmetry": 0.7, "isotope": "177Hf", "quadrupole_coupling_size_MHz": 895, "highest_NQR_line_MHz": 182}, "Zr1": {"Vzz_1e21_V_per_m2": 6.41, "asymmetry": 0.34, "isotope": "91Zr", "quadrupole_coupling_size_MHz": 27.3, "highest_NQR_line_MHz": 8.01}, "Zr2": {"Vzz_1e21_V_per_m2": -1.11, "asymmetry": 0.97, "isotope": "91Zr", "quadrupole_coupling_size_MHz": 4.74, "highest_NQR_line_MHz": 1.26}, "Zr3": {"Vzz_1e21_V_per_m2": 0.86, "asymmetry": 0.27, "isotope": "91Zr", "quadrupole_coupling_size_MHz": 3.65, "highest_NQR_line_MHz": 1.08}, "N1": {"Vzz_1e21_V_per_m2": -0.3, "asymmetry": 0.65, "Vzz_axis": "along a", "isotope": "14N", "quadrupole_coupling_size_MHz": 0.149, "highest_NQR_line_MHz": 0.136}, "N2": {"Vzz_1e21_V_per_m2": -0.54, "asymmetry": 0.76, "Vzz_axis": "towards a neighbouring Zr", "isotope": "14N", "quadrupole_coupling_size_MHz": 0.269, "highest_NQR_line_MHz": 0.253}, "N3": {"Vzz_1e21_V_per_m2": 0.51, "asymmetry": 0.72, "Vzz_axis": "at 77° to its shortest bond (to Zr)", "isotope": "14N", "quadrupole_coupling_size_MHz": 0.25, "highest_NQR_line_MHz": 0.233}}}, "ground_state": {"method": "r²SCAN", "program": "dft", "energy_above_hull_meV_per_atom": 15, "magnetic_order": "none"}, "notes_on_the_results": {"notes": ["At N1, a coarser mesh of k-points changes the gradient by 8%.", "By Löwdin's projections, N1's p orbital along the axis of Vzz holds 1.42 electrons, and the two across it 1.42 each on average; N2's p orbital along the axis of Vzz holds 1.42 electrons, and the two across it 1.41 each on average; N3's p orbital along the axis of Vzz holds 1.40 electrons, and the two across it 1.41 each on average. These counts move charge from anions to cations, so they compare only between sites with like neighbours, and to about 0.03 electron. In our tests an imbalance of under 0.2 electron followed the gradient poorly.", "At Hf, Zr1, Zr2 and Zr3, a coarser mesh of k-points may change the gradient by up to a quarter, or by 0.04 × 10²¹ V/m² where it is small.", "Where the asymmetry is near 1, Vzz's sign and axis say little."]}, "run_times": {"this_property": ["r²SCAN single point with electric field gradients, 2 runs (11 atoms): 8 s (600 k-points) and 20 s (1,470 k-points) on 16 vCPUs (AMD EPYC).", "r²SCAN single point (11 atoms, 600 k-points): 12 s on 16 vCPUs (AMD EPYC).", "Together these used 11 vCPU-minutes."]}}